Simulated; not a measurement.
{"material": "amorphous Ga₀.₈Ge₀.₂O₁.₆ on Si", "family": "amorphous insulators on silicon, germanium and other cubic channels", "design": {"channel": "Si", "host": "Ga", "guest": "Ge", "share": 0.2, "nitrogen": 0}, "what": "one periodic stack of amorphous Ga₀.₈Ge₀.₂O₁.₆ and Si(001), with two interfaces", "formula": "Ga40Ge10O96Si88", "method": "A stack is periodic, with two abrupt interfaces on Si(001), and has no native oxide, interlayer, hydrogen or fixed charge. The insulator has just enough extra anions to take the electrons of the faces' cut bonds. The insulator was melted and quenched between the faces by the learned potential PET-MAD, with every mass set to 25 u, under restraints that keep the channel whole, its back bonds free of anions, the anions apart and the film unpolarised. Then r²SCAN relaxed it for up to about eight steps at one k-point, with the channel's inner planes held, and lined up the two sides by the potentials at their atoms. The insulator's edges are medians over 6 cells of the glass alone, which PET-MAD quenched and r²SCAN relaxed. They are from PBE0 with 1/ε∞ of exact exchange, in one snapshot of PET-MAD's zero-point and 300 K vibrations. The channel's edges are HSE06's at r²SCAN's lattice, with the valence edge raised as spin–orbit coupling raises r²SCAN's. The code is our DFT code, but for the channel's lattice and spin–orbit shift and the glass's ε∞, which are VASP's.", "check_against_measurements": {"summary": "This method failed its check, against internal photoemission from one group on 12 channels and photoemission from seven groups on silicon. Between channels, a change in the insulator's conduction edge over the channel's valence edge was 0.68 eV off (root mean square), where 0.5 was allowed and predicting no change gives 0.70. A change of insulator was 0.69 eV off for electrons, against 0.64, and 0.87 for holes, against 0.92. Without silica, both were about twice as far off as predicting no change. Against internal photoemission, the conduction edges of insulators other than silica lay 0.5 eV too low on silicon, on average, and 0.5 eV too high on germanium. Barriers for holes were 0.7 eV too high on average, and Al₂O₃'s and HfO₂'s on silicon 0.9 to 2.3 eV too high. Nine of the alloy channels weren't compared, SiGe among them. The channel's gap, which the barrier for electrons subtracts, is unchecked, as are the density, the permittivity and the bonds.", "properties": {}}, "caveats": ["The potential feels no long-range field, and it sets where the ions near the interface end up, and so the interface's dipole. Melting eight pairs again in r²SCAN moved their mean barriers by up to 0.7 eV, and the standard errors leave that out.", "A stack has a gap if r²SCAN gives it over 0.3 eV at its one k-point. The others are averaged in, and the mean is unsound if they are the majority.", "By our own rule, a cell is partly crystallised if its cations' strongest Bragg peak is over half a perfect crystal's. Glassy ones have 0.15 to 0.4 of it, and some lie between.", "The hybrid's gaps of these glasses can miss those of real films by about 2 eV either way. Silica's is 9.9 eV against a measured 8.9 (Afanas'ev and Stesmans, 2000)."], "this_stack": {"electron_barrier_ev": 0.008, "hole_barrier_ev": 3.693, "r2scan_gap_at_one_k_point_ev": 0.652}, "mean_of_all_stacks": {"electron_barrier_ev": null, "hole_barrier_ev": null, "percent_with_a_gap": 30.0}, "partly_crystallised": false, "strongest_bragg_peak_of_the_cations": 0.192, "mean_atom_of_the_channel_faces": {"bonds_to_insulator_anions": 2.062, "bonds_to_insulator_cations": 0.0, "bonds_along_the_face": 0.0, "share_with_under_four_bonds": 0.0}, "largest_force_left_ev_angstrom": 0.603, "quench_ps": 14.7, "structure_from_learned_potential": {"lattice_angstrom": [[10.88, 0.0, 0.0], [0.0, 10.88, 0.0], [0.0, 0.0, 33.505]], "sites_fractional": [["Si", 0.9428, 0.959, 0.4106], ["Si", 0.2682, 0.2487, 0.3978], ["Si", 0.0339, 0.5087, 0.413], ["Si", 0.219, 0.7355, 0.4056], ["Si", 0.5133, 0.0304, 0.4016], ["Si", 0.7223, 0.2344, 0.4033], ["Si", 0.539, 0.5449, 0.414], ["Si", 0.7469, 0.7457, 0.3975], ["Si", 0.1304, 0.3783, 0.365], ["Si", 0.3785, 0.1222, 0.3568], ["Si", 0.1063, 0.8748, 0.3675], ["Si", 0.3788, 0.6302, 0.3704], ["Si", 0.6197, 0.3877, 0.3676], ["Si", 0.8695, 0.1208, 0.3673], ["Si", 0.6185, 0.8784, 0.3631], ["Si", 0.8833, 0.6108, 0.3671], ["Si", 0.9998, 0.2488, 0.3268], ["Si", 0.2412, 0.9928, 0.3247], ["Si", 0.9959, 0.7451, 0.3249], ["Si", 0.256, 0.5046, 0.326], ["Si", 0.5047, 0.2584, 0.3234], ["Si", 0.7491, 0.0011, 0.324], ["Si", 0.4948, 0.7495, 0.325], ["Si", 0.7516, 0.4977, 0.3253], ["Si", 0.125, 0.125, 0.2841], ["Si", 0.375, 0.375, 0.2841], ["Si", 0.125, 0.625, 0.2841], ["Si", 0.375, 0.875, 0.2841], ["Si", 0.625, 0.125, 0.2841], ["Si", 0.875, 0.375, 0.2841], ["Si", 0.625, 0.625, 0.2841], ["Si", 0.875, 0.875, 0.2841], ["Si", 0.0, 0.0, 0.2435], ["Si", 0.25, 0.25, 0.2435], ["Si", 0.0, 0.5, 0.2435], ["Si", 0.25, 0.75, 0.2435], ["Si", 0.5, 0.0, 0.2435], ["Si", 0.75, 0.25, 0.2435], ["Si", 0.5, 0.5, 0.2435], ["Si", 0.75, 0.75, 0.2435], ["Si", 0.125, 0.375, 0.2029], ["Si", 0.375, 0.125, 0.2029], ["Si", 0.125, 0.875, 0.2029], ["Si", 0.375, 0.625, 0.2029], ["Si", 0.625, 0.375, 0.2029], ["Si", 0.875, 0.125, 0.2029], ["Si", 0.625, 0.875, 0.2029], ["Si", 0.875, 0.625, 0.2029], ["Si", 0.0, 0.25, 0.1624], ["Si", 0.25, 0.0, 0.1624], ["Si", 0.0, 0.75, 0.1624], ["Si", 0.25, 0.5, 0.1624], ["Si", 0.5, 0.25, 0.1624], ["Si", 0.75, 0.0, 0.1624], ["Si", 0.5, 0.75, 0.1624], ["Si", 0.75, 0.5, 0.1624], ["Si", 0.125, 0.125, 0.1218], ["Si", 0.375, 0.375, 0.1218], ["Si", 0.125, 0.625, 0.1218], ["Si", 0.375, 0.875, 0.1218], ["Si", 0.625, 0.125, 0.1218], ["Si", 0.875, 0.375, 0.1218], ["Si", 0.625, 0.625, 0.1218], ["Si", 0.875, 0.875, 0.1218], ["Si", 0.003, 0.9973, 0.08], ["Si", 0.2518, 0.2498, 0.0792], ["Si", 0.0033, 0.4961, 0.0791], ["Si", 0.2498, 0.7523, 0.0826], ["Si", 0.5049, 0.998, 0.0813], ["Si", 0.7556, 0.2459, 0.0812], ["Si", 0.5012, 0.5006, 0.0806], ["Si", 0.7522, 0.7468, 0.078], ["Si", 0.1333, 0.3758, 0.0356], ["Si", 0.3881, 0.1287, 0.0406], ["Si", 0.1334, 0.8765, 0.0395], ["Si", 0.3825, 0.6393, 0.0425], ["Si", 0.6139, 0.3562, 0.0441], ["Si", 0.8823, 0.1225, 0.0386], ["Si", 0.6301, 0.879, 0.0379], ["Si", 0.8806, 0.6202, 0.036], ["Si", 0.9728, 0.2762, 0.9979], ["Si", 0.2723, 0.9953, 0.0006], ["Si", 0.0442, 0.7187, 0.0006], ["Si", 0.2591, 0.5244, 0.0009], ["Si", 0.5366, 0.2204, 0.9963], ["Si", 0.7445, 0.015, 0.9969], ["Si", 0.4747, 0.7886, 0.9986], ["Si", 0.7925, 0.4991, 0.9824], ["O", 0.7735, 0.8767, 0.7822], ["O", 0.0757, 0.6242, 0.818], ["O", 0.5595, 0.9269, 0.7161], ["Ge", 0.72, 0.2589, 0.4939], ["O", 0.2104, 0.3744, 0.831], ["Ga", 0.8585, 0.6159, 0.5649], ["O", 0.5633, 0.2618, 0.4966], ["Ga", 0.3318, 0.7596, 0.5457], ["O", 0.2809, 0.8947, 0.8494], ["O", 0.0047, 0.4403, 0.4543], ["Ga", 0.2756, 0.2567, 0.8629], ["O", 0.5017, 0.4977, 0.458], ["Ga", 0.9391, 0.8779, 0.7782], ["O", 0.0311, 0.2175, 0.4988], ["O", 0.5889, 0.4991, 0.819], ["O", 0.3641, 0.3949, 0.5821], ["O", 0.8885, 0.0892, 0.6785], ["Ga", 0.1134, 0.5727, 0.5534], ["O", 0.7881, 0.5906, 0.7601], ["O", 0.0081, 0.2558, 0.948], ["O", 0.4479, 0.1723, 0.716], ["O", 0.1467, 0.6158, 0.9855], ["O", 0.3199, 0.7781, 0.7852], ["O", 0.6788, 0.2577, 0.8104], ["Ga", 0.9193, 0.891, 0.9248], ["Ga", 0.6412, 0.9584, 0.7654], ["Ga", 0.585, 0.2369, 0.7542], ["Ga", 0.1891, 0.7537, 0.8229], ["Ga", 0.3928, 0.3631, 0.9241], ["Ga", 0.7857, 0.3384, 0.5835], ["O", 0.5037, 0.9766, 0.798], ["Ge", 0.7868, 0.1533, 0.6424], ["Ge", 0.3365, 0.9225, 0.4725], ["Ge", 0.4186, 0.862, 0.8208], ["O", 0.2741, 0.9281, 0.7196], ["Ge", 0.1813, 0.5005, 0.7058], ["O", 0.9775, 0.0103, 0.4546], ["Ga", 0.9641, 0.5761, 0.7799], ["Ga", 0.2984, 0.3651, 0.7789], ["O", 0.2735, 0.762, 0.645], ["O", 0.6197, 0.1287, 0.4147], ["O", 0.8977, 0.7723, 0.8863], ["O", 0.4769, 0.5055, 0.8969], ["O", 0.6209, 0.3263, 0.5788], ["O", 0.4547, 0.7635, 0.5826], ["O", 0.1276, 0.6248, 0.4204], ["Ge", 0.637, 0.5321, 0.7689], ["O", 0.2191, 0.1408, 0.5779], ["O", 0.4409, 0.2792, 0.8705], ["O", 0.7804, 0.1106, 0.5036], ["Ga", 0.2122, 0.795, 0.6964], ["Ga", 0.1308, 0.1472, 0.9252], ["O", 0.8617, 0.5179, 0.9377], ["Ga", 0.5445, 0.3329, 0.8317], ["Ga", 0.2502, 0.3057, 0.557], ["Ga", 0.9805, 0.3981, 0.5068], ["O", 0.3709, 0.8908, 0.9853], ["O", 0.2697, 0.6389, 0.8608], ["O", 0.8171, 0.3559, 0.525], ["O", 0.2977, 0.29, 0.5026], ["Ga", 0.2267, 0.0822, 0.6319], ["O", 0.414, 0.8504, 0.5096], ["Ga", 0.3823, 0.6434, 0.7577], ["Ga", 0.6651, 0.9072, 0.6718], ["O", 0.256, 0.6419, 0.7191], ["Ga", 0.439, 0.3471, 0.473], ["O", 0.9353, 0.1828, 0.7892], ["O", 0.9165, 0.2966, 0.724], ["O", 0.2553, 0.8148, 0.4451], ["O", 0.7357, 0.7156, 0.573], ["O", 0.1692, 0.1327, 0.8673], ["Ga", 0.9727, 0.9367, 0.682], ["Ga", 0.7938, 0.3962, 0.7004], ["O", 0.6713, 0.0431, 0.6408], ["O", 0.4919, 0.2731, 0.9546], ["O", 0.8704, 0.4811, 0.6002], ["O", 0.4367, 0.0023, 0.4423], ["O", 0.3545, 0.5229, 0.7941], ["O", 0.6473, 0.652, 0.4203], ["Ga", 0.1541, 0.5169, 0.853], ["O", 0.209, 0.0702, 0.965], ["Ga", 0.1873, 0.1861, 0.4772], ["Ga", 0.5158, 0.5697, 0.9474], ["O", 0.0926, 0.9741, 0.6368], ["O", 0.0722, 0.4791, 0.7443], ["Ga", 0.4113, 0.0058, 0.7034], ["O", 0.9956, 0.9914, 0.5383], ["Ga", 0.8732, 0.1257, 0.7362], ["O", 0.7458, 0.3028, 0.6592], ["O", 0.3713, 0.3172, 0.424], ["O", 0.7004, 0.1135, 0.7445], ["Ga", 0.1579, 0.0062, 0.5484], ["Ga", 0.1247, 0.9757, 0.858], ["Ga", 0.4149, 0.843, 0.6291], ["O", 0.8476, 0.3609, 0.9912], ["O", 0.0516, 0.7796, 0.6756], ["O", 0.3596, 0.4916, 0.9644], ["O", 0.1211, 0.4904, 0.6588], ["O", 0.8616, 0.5518, 0.6835], ["O", 0.814, 0.8358, 0.6868], ["O", 0.6413, 0.1186, 0.985], ["O", 0.5189, 0.7302, 0.9564], ["O", 0.5061, 0.7423, 0.8399], ["Ga", 0.9735, 0.5463, 0.64], ["Ga", 0.5983, 0.6865, 0.6015], ["O", 0.9374, 0.414, 0.8009], ["Ge", 0.9367, 0.0797, 0.5002], ["O", 0.8604, 0.2898, 0.8771], ["O", 0.0395, 0.9953, 0.9059], ["O", 0.2324, 0.0284, 0.4971], ["O", 0.1061, 0.4003, 0.5492], ["Ga", 0.9557, 0.6445, 0.9137], ["O", 0.5596, 0.5392, 0.621], ["O", 0.9774, 0.9859, 0.737], ["O", 0.3794, 0.0024, 0.6459], ["O", 0.841, 0.8477, 0.4193], ["O", 0.6554, 0.3942, 0.7373], ["O", 0.8092, 0.9603, 0.9575], ["O", 0.9734, 0.7266, 0.7518], ["O", 0.4514, 0.2878, 0.786], ["O", 0.2365, 0.3002, 0.9153], ["O", 0.1803, 0.161, 0.4249], ["O", 0.0467, 0.5075, 0.8953], ["Ga", 0.1244, 0.807, 0.6193], ["O", 0.9627, 0.5757, 0.5249], ["O", 0.4808, 0.3237, 0.653], ["O", 0.0634, 0.8805, 0.8172], ["O", 0.6476, 0.5028, 0.9738], ["O", 0.5438, 0.6381, 0.7444], ["O", 0.3126, 0.4042, 0.7159], ["O", 0.233, 0.2148, 0.6647], ["Ga", 0.8402, 0.2795, 0.8246], ["Ga", 0.435, 0.5918, 0.8486], ["Ge", 0.3657, 0.2769, 0.684], ["O", 0.034, 0.662, 0.5995], ["Ge", 0.5058, 0.3968, 0.6063], ["O", 0.1717, 0.2612, 0.7628], ["O", 0.2099, 0.8625, 0.5721], ["O", 0.2525, 0.6234, 0.533], ["O", 0.9936, 0.7586, 0.9558], ["Ga", 0.9422, 0.3776, 0.9125], ["O", 0.8553, 0.1923, 0.5972], ["Ga", 0.8466, 0.6954, 0.7154], ["O", 0.5705, 0.7926, 0.6463], ["O", 0.7731, 0.2933, 0.4452], ["Ge", 0.0222, 0.3156, 0.766]]}, "structure_after_r2scan": {"lattice_angstrom": [[10.88, 0.0, 0.0], [0.0, 10.88, 0.0], [0.0, 0.0, 33.505]], "sites_fractional": [["Si", 0.9409, 0.9571, 0.4095], ["Si", 0.2649, 0.2474, 0.397], ["Si", 0.0305, 0.51, 0.4122], ["Si", 0.2165, 0.7348, 0.4056], ["Si", 0.5128, 0.0295, 0.4015], ["Si", 0.72, 0.2334, 0.4025], ["Si", 0.5383, 0.5456, 0.4137], ["Si", 0.745, 0.7457, 0.3976], ["Si", 0.1285, 0.3791, 0.3654], ["Si", 0.3775, 0.1211, 0.3571], ["Si", 0.1049, 0.8739, 0.3675], ["Si", 0.3783, 0.6318, 0.3711], ["Si", 0.6188, 0.3884, 0.3677], ["Si", 0.8686, 0.1204, 0.3675], ["Si", 0.6177, 0.8783, 0.3633], ["Si", 0.8815, 0.6115, 0.3674], ["Si", 0.9995, 0.2485, 0.3267], ["Si", 0.2406, 0.9917, 0.3245], ["Si", 0.9952, 0.7442, 0.3247], ["Si", 0.2557, 0.5049, 0.3262], ["Si", 0.5041, 0.2576, 0.3234], ["Si", 0.7482, 0.0007, 0.3239], ["Si", 0.4945, 0.7494, 0.3249], ["Si", 0.7514, 0.4976, 0.3251], ["Si", 0.125, 0.125, 0.2841], ["Si", 0.375, 0.375, 0.2841], ["Si", 0.125, 0.625, 0.2841], ["Si", 0.375, 0.875, 0.2841], ["Si", 0.625, 0.125, 0.2841], ["Si", 0.875, 0.375, 0.2841], ["Si", 0.625, 0.625, 0.2841], ["Si", 0.875, 0.875, 0.2841], ["Si", 0.0, 0.0, 0.2435], ["Si", 0.25, 0.25, 0.2435], ["Si", 0.0, 0.5, 0.2435], ["Si", 0.25, 0.75, 0.2435], ["Si", 0.5, 0.0, 0.2435], ["Si", 0.75, 0.25, 0.2435], ["Si", 0.5, 0.5, 0.2435], ["Si", 0.75, 0.75, 0.2435], ["Si", 0.125, 0.375, 0.2029], ["Si", 0.375, 0.125, 0.2029], ["Si", 0.125, 0.875, 0.2029], ["Si", 0.375, 0.625, 0.2029], ["Si", 0.625, 0.375, 0.2029], ["Si", 0.875, 0.125, 0.2029], ["Si", 0.625, 0.875, 0.2029], ["Si", 0.875, 0.625, 0.2029], ["Si", 0.0, 0.25, 0.1624], ["Si", 0.25, 0.0, 0.1624], ["Si", 0.0, 0.75, 0.1624], ["Si", 0.25, 0.5, 0.1624], ["Si", 0.5, 0.25, 0.1624], ["Si", 0.75, 0.0, 0.1624], ["Si", 0.5, 0.75, 0.1624], ["Si", 0.75, 0.5, 0.1624], ["Si", 0.125, 0.125, 0.1218], ["Si", 0.375, 0.375, 0.1218], ["Si", 0.125, 0.625, 0.1218], ["Si", 0.375, 0.875, 0.1218], ["Si", 0.625, 0.125, 0.1218], ["Si", 0.875, 0.375, 0.1218], ["Si", 0.625, 0.625, 0.1218], ["Si", 0.875, 0.875, 0.1218], ["Si", 0.0027, 0.9964, 0.0805], ["Si", 0.2539, 0.2457, 0.0801], ["Si", 0.0046, 0.4939, 0.0806], ["Si", 0.2456, 0.7554, 0.0835], ["Si", 0.5038, 0.9977, 0.0822], ["Si", 0.7523, 0.2536, 0.0792], ["Si", 0.5001, 0.5006, 0.0815], ["Si", 0.7521, 0.747, 0.0796], ["Si", 0.132, 0.3697, 0.0382], ["Si", 0.3811, 0.1188, 0.0407], ["Si", 0.129, 0.8741, 0.0388], ["Si", 0.3771, 0.6378, 0.0459], ["Si", 0.6101, 0.3712, 0.0379], ["Si", 0.878, 0.1182, 0.0401], ["Si", 0.6283, 0.8763, 0.0404], ["Si", 0.8841, 0.6225, 0.0392], ["Si", 0.9767, 0.2664, 0.0008], ["Si", 0.2733, 0.9826, 0.0005], ["Si", 0.0408, 0.7155, 0.001], ["Si", 0.2508, 0.5209, 0.0062], ["Si", 0.5271, 0.2124, 0.9989], ["Si", 0.7386, 0.0116, 0.9993], ["Si", 0.4762, 0.7796, 0.0028], ["Si", 0.8004, 0.4937, 0.9899], ["O", 0.7627, 0.8831, 0.7844], ["O", 0.0603, 0.6224, 0.8223], ["O", 0.5448, 0.9284, 0.7182], ["Ge", 0.7149, 0.2558, 0.4923], ["O", 0.1866, 0.3605, 0.8328], ["Ga", 0.8503, 0.6161, 0.566], ["O", 0.5588, 0.2615, 0.4966], ["Ga", 0.3221, 0.7605, 0.5462], ["O", 0.264, 0.8847, 0.8537], ["O", 0.9995, 0.4422, 0.4538], ["Ga", 0.2595, 0.2523, 0.8655], ["O", 0.4998, 0.4975, 0.4577], ["Ga", 0.9284, 0.8789, 0.7791], ["O", 0.0257, 0.2177, 0.4973], ["O", 0.5393, 0.5061, 0.827], ["O", 0.3484, 0.3932, 0.5845], ["O", 0.8718, 0.0901, 0.6793], ["Ga", 0.1022, 0.5707, 0.5532], ["O", 0.7805, 0.5914, 0.7602], ["O", 0.001, 0.2468, 0.9507], ["O", 0.4277, 0.1724, 0.7166], ["O", 0.1442, 0.6122, 0.9873], ["O", 0.3146, 0.7686, 0.7907], ["O", 0.6615, 0.275, 0.8118], ["Ga", 0.9054, 0.8829, 0.9263], ["Ga", 0.6255, 0.9582, 0.7679], ["Ga", 0.5679, 0.2424, 0.7544], ["Ga", 0.1795, 0.7461, 0.8257], ["Ga", 0.3846, 0.353, 0.9264], ["Ga", 0.7741, 0.3366, 0.5827], ["O", 0.4909, 0.9714, 0.8019], ["Ge", 0.7686, 0.1532, 0.6433], ["Ge", 0.3327, 0.9224, 0.4718], ["Ge", 0.4075, 0.8584, 0.8261], ["O", 0.2623, 0.9226, 0.7215], ["Ge", 0.1664, 0.4999, 0.7067], ["O", 0.9786, 0.0069, 0.4538], ["Ga", 0.9528, 0.5779, 0.7814], ["Ga", 0.2761, 0.3533, 0.7782], ["O", 0.2575, 0.7634, 0.645], ["O", 0.6175, 0.129, 0.4155], ["O", 0.8718, 0.7635, 0.8895], ["O", 0.4776, 0.4988, 0.9082], ["O", 0.609, 0.339, 0.5784], ["O", 0.4436, 0.7646, 0.5836], ["O", 0.1265, 0.6237, 0.4211], ["Ge", 0.6237, 0.5349, 0.7729], ["O", 0.2096, 0.1399, 0.5769], ["O", 0.4241, 0.2772, 0.8736], ["O", 0.7758, 0.1078, 0.5016], ["Ga", 0.1969, 0.7937, 0.6966], ["Ga", 0.123, 0.1372, 0.9274], ["O", 0.8389, 0.5112, 0.942], ["Ga", 0.5205, 0.336, 0.8334], ["Ga", 0.2417, 0.3048, 0.5562], ["Ga", 0.9725, 0.3967, 0.5057], ["O", 0.3743, 0.8782, 0.9855], ["O", 0.2638, 0.623, 0.8638], ["O", 0.8107, 0.3506, 0.5247], ["O", 0.2929, 0.2901, 0.5026], ["Ga", 0.2124, 0.081, 0.6307], ["O", 0.4042, 0.8521, 0.5106], ["Ga", 0.3635, 0.6348, 0.7592], ["Ga", 0.6502, 0.9063, 0.674], ["O", 0.2406, 0.6423, 0.7184], ["Ga", 0.4358, 0.3477, 0.4724], ["O", 0.9149, 0.1842, 0.7906], ["O", 0.8957, 0.296, 0.7251], ["O", 0.2502, 0.8126, 0.4459], ["O", 0.725, 0.7101, 0.5766], ["O", 0.1591, 0.1236, 0.871], ["Ga", 0.958, 0.9394, 0.6828], ["Ga", 0.7754, 0.3987, 0.7008], ["O", 0.6529, 0.0434, 0.6433], ["O", 0.4912, 0.2716, 0.9569], ["O", 0.8613, 0.4767, 0.5998], ["O", 0.4387, 0.9983, 0.4427], ["O", 0.2955, 0.5146, 0.7874], ["O", 0.6464, 0.6528, 0.4212], ["Ga", 0.1426, 0.5078, 0.8538], ["O", 0.2119, 0.0575, 0.9643], ["Ga", 0.1836, 0.1877, 0.476], ["Ga", 0.5094, 0.5458, 0.96], ["O", 0.0781, 0.975, 0.6367], ["O", 0.0524, 0.478, 0.7442], ["Ga", 0.3956, 0.0055, 0.7047], ["O", 0.9894, 0.9934, 0.5374], ["Ga", 0.8539, 0.1254, 0.7377], ["O", 0.7306, 0.3031, 0.6593], ["O", 0.3665, 0.3148, 0.4244], ["O", 0.6819, 0.1153, 0.7478], ["Ga", 0.152, 0.0057, 0.5467], ["Ga", 0.1107, 0.9688, 0.8601], ["Ga", 0.4008, 0.8421, 0.63], ["O", 0.8558, 0.3572, 0.997], ["O", 0.0362, 0.7824, 0.6759], ["O", 0.3527, 0.4751, 0.9722], ["O", 0.1068, 0.4898, 0.6593], ["O", 0.847, 0.5519, 0.6829], ["O", 0.8004, 0.8376, 0.6882], ["O", 0.636, 0.115, 0.9875], ["O", 0.5379, 0.7056, 0.9655], ["O", 0.4935, 0.7563, 0.8541], ["Ga", 0.9601, 0.5431, 0.6403], ["Ga", 0.5847, 0.6858, 0.6037], ["O", 0.9256, 0.4148, 0.8032], ["Ge", 0.9325, 0.0788, 0.4982], ["O", 0.8482, 0.2835, 0.8791], ["O", 0.0266, 0.9862, 0.9086], ["O", 0.229, 0.0297, 0.4963], ["O", 0.0975, 0.3987, 0.5484], ["Ga", 0.9355, 0.6352, 0.915], ["O", 0.5343, 0.5427, 0.6241], ["O", 0.9626, 0.9884, 0.7378], ["O", 0.3635, 0.0009, 0.6468], ["O", 0.8387, 0.8472, 0.4197], ["O", 0.6368, 0.3955, 0.7365], ["O", 0.7993, 0.9529, 0.96], ["O", 0.9647, 0.7287, 0.7528], ["O", 0.432, 0.2837, 0.7877], ["O", 0.2265, 0.2932, 0.919], ["O", 0.1768, 0.1586, 0.4241], ["O", 0.0288, 0.5009, 0.8972], ["Ga", 0.1092, 0.8082, 0.6192], ["O", 0.9517, 0.5734, 0.5254], ["O", 0.4699, 0.3151, 0.6525], ["O", 0.05, 0.8765, 0.819], ["O", 0.6473, 0.4731, 0.9947], ["O", 0.5264, 0.6429, 0.7493], ["O", 0.2954, 0.399, 0.7138], ["O", 0.217, 0.2115, 0.6638], ["Ga", 0.8236, 0.2835, 0.8262], ["Ga", 0.4371, 0.6004, 0.8628], ["Ge", 0.3497, 0.2749, 0.6827], ["O", 0.0191, 0.6624, 0.5993], ["Ge", 0.4918, 0.3985, 0.6075], ["O", 0.1487, 0.2549, 0.762], ["O", 0.199, 0.8634, 0.5722], ["O", 0.2439, 0.6221, 0.5356], ["O", 0.9852, 0.7491, 0.9564], ["Ga", 0.9302, 0.3688, 0.9147], ["O", 0.8353, 0.1883, 0.5975], ["Ga", 0.8368, 0.6948, 0.7159], ["O", 0.5557, 0.7923, 0.6482], ["O", 0.7709, 0.2933, 0.4446], ["Ge", 0.0022, 0.3162, 0.7665]]}, "definitions": "The barrier for holes is the channel's valence edge less the insulator's, and that for electrons is the insulator's conduction edge less the channel's. By our own rule, the glass's valence edge passes over one filled level for every 20 anions, which in oxides usually puts it 0.2 to 0.7 eV under the highest, and with nitrogen can put it further. Its conduction edge passes over up to as many empty levels that are spread over fewer than ten atoms.", "notes_on_the_results": {"why_null": "Most of this design's stacks have no gap, so charge can cross their interfaces and pin the line-up. The mean barriers are left null, as are those of each stack with no gap."}, "run_times": ["r²SCAN and HSE06 on the channel's crystal in our DFT code (8 atoms): 26 s on 16 vCPUs (Intel Xeon).", "melt, quench and vibrations of the glass with PET-MAD, 6 runs (117 atoms): 2,057 to 2,194 s each on 4 vCPUs (AMD EPYC).", "r²SCAN relaxation of the glass in our DFT code, 6 runs (117 atoms): 357 to 441 s each on 16 vCPUs (Intel Xeon).", "levels of the glass in our DFT code, once with HSE06 and twice with dielectric-dependent PBE0, 6 runs (117 atoms): 506 to 1,132 s each on 16 vCPUs (Intel Xeon).", "melt and quench of the insulator on the channel with PET-MAD, 10 runs (234 atoms): 721 to 1,698 s each on 16 vCPUs (AMD EPYC, Intel Xeon).", "r²SCAN relaxation of the stack in our DFT code, 10 runs (234 atoms): 121 to 409 s each on 16 vCPUs (AMD EPYC, Intel Xeon)."]}